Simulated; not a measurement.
{"material": "amorphous Al₂O₃", "defect": "Hf in place of Al", "method": "These results are calculated by density functional theory, in the hybrid HSE06 unless a key names another functional. The film is modelled by 6 periodic cells, with no surface, which were chosen from 8 for a low energy and a wide gap. First the learned potential PET-MAD-S 1.6 quenched them from the melt at about 60 K/ps, with springs to keep hot anions from pairing. r²SCAN then aged each by keeping whichever of over 100 local disturbances lowered it, and r²SCAN+rVV10 relaxed it to zero stress. Plain r²SCAN then relaxed its atoms once more. Each site is a random Al atom of a cell. The film only relaxes about the defect, and isn't melted or annealed with it, so an impurity that was there during growth may be bonded otherwise. Our plane-wave PAW DFT code relaxed each charge at fixed volume and spin, first in r²SCAN (500 eV) from distorted starts and from the neighbouring charges' structures, and then in HSE06 (450 eV) from the best of those, at the k-point (¼, ¼, ¼), with Γ too for the band edges. Spin–orbit coupling and zero-point motion are left out. Charged cells have Kumagai and Oba's correction, and vertical levels that of Gake et al., both in our own code, with the film's dielectric constants from perturbation theory in r²SCAN, at Γ in one to three of its cells.", "known_error": "In our tests, mostly on vacancies, H and main-group guests in oxides and nitrides, a site's thermodynamic level in HSE06 moved by 0.05 eV in VASP at the same structures (root mean square), by 0.2 in a cell four times as large, and by 0.2 with 60% more starts, which moved a mean of six sites by 0.1. Most hardly moved, and a few by 1 eV or more. Those starts moved HSE06's vertical levels by 0.4 eV, and formation energies in both HSE06 and r²SCAN by 0.2, apart from two sites in Si₃N₄. Where we compared them, HSE06's gaps of such cells lay from about 1.5 eV under measured ones (SiO₂ and AlN) to about 1 over (Nb₂O₅), so whether a level near an edge is in a real film's gap isn't settled.", "check_against_measurements": "In HSE06, eleven vertical levels in amorphous oxides were 0.9 eV from measured absorption, photoemission and detrapping energies (root mean square), which misses our bar of 0.6, though an absorption also has the attraction that these leave out. The error in a change was 1.2 eV, against 2.1 for predicting none. HSE06's thermodynamic levels in two silicate glasses failed against redox potentials in melts: under 80% of pairs were in order, and changes were worse than predicting none. A melt compensates each charge and these cells don't, and the errors follow the defect's charge, by about 1 eV for each unit.", "definitions": "A level is the Fermi level at which two relaxed charges are equal in energy, whatever barrier lies between them. A vertical level keeps the atoms of its first charge, and has no attraction between electron and hole. Each method's edges are its own highest filled and lowest empty levels of the same cell with nothing added. They can be tail states, and they and the film's own traps can lie on the miscoordinated atoms that a fast quench leaves. U is the level at which a charge gains an electron less that at which it loses one. It is given only at sites where every carrier is on or beside the defect, and the spin on the Hf changes in both steps with no bond between anions made or broken, so its mean needn't be the difference of the mean levels. A carrier counts as spread if under about half of it lies in a sphere of 15 atoms' volume. So small a cell can't hold a shallow, hydrogen-like state. A state with no unpaired electron is spin-restricted. Each method has its own state of each charge, which is the lowest that it found, except that one with a spread carrier has to be 0.7 eV lower to count, and one with a carrier trapped elsewhere 0.5 eV. Charges that weren't tried can be lower, as the film itself can trap further carriers. A bond is any contact within 0.45 Å of the covalent radii's sum that no third atom bridges at over 80°. Formation energies have the Fermi level at the method's own valence edge, and exchange atoms with hcp Hf and fcc Al. They leave out what the glass itself gained, where undoing the defect shows a gain. If the Hf held all the change, its formal valence would be the charge plus 3. An atom's spin or share is that in its Voronoi cell.", "charges_tried": ["+1", "0", "−1"], "site": "2 of 6", "place_angstrom": [6.08, 9.12, 5.41], "bonds_of_the_Al_that_was_there_in_r2scan": "O at 1.78, O at 1.79, O at 1.81, O at 1.96, O at 2.01 Å", "the_host_cells_atoms_by_number_of_bonds_in_r2scan": {"Al": {"4": 15, "5": 23, "6": 6}, "O": {"3": 53, "4": 13}}, "structure_before_relaxing_made_from_the_r2scan_host": {"lattice_angstrom": [[10.613, 0.201, -0.081], [0.205, 10.437, 0.081], [-0.082, 0.079, 10.507]], "positions_angstrom": {"Al1": [0.09, 1.56, 0.84], "Al2": [10.36, 4.73, 2.03], "Al3": [9.08, 7.19, 0.72], "Al4": [10.92, 10.19, 6.19], "Al5": [1.1, 4.56, 4.69], "Al6": [6.62, 8.23, 0.24], "Al7": [9.06, 8.56, 5.36], "Al8": [1.17, 6.33, 0.69], "Al9": [4.14, 3.89, 6.07], "Al10": [7.08, 5.2, 1.77], "Al11": [8.58, 2.74, 2.85], "Al12": [2.58, 0.48, 10.49], "Al13": [9.51, 4.34, 10.03], "Al14": [2.22, 7.5, 3.26], "Al15": [2.23, 0.08, 2.8], "Al16": [2.49, 2.92, 2.47], "Al17": [5.13, 1.25, 6.06], "Al18": [7.21, 7.86, 8.08], "Al19": [0.53, 5.56, 7.91], "Al20": [8.42, 10.6, 7.16], "Al21": [1.73, 3.21, 9.79], "Al22": [7.7, 0.56, 4.2], "Al23": [4.94, 3.39, 0.65], "Al24": [4.23, 6.46, 1.15], "Al25": [4.42, 6.78, 4.52], "Al26": [8.57, 10.39, 1.24], "Al27": [3.4, 0.84, 7.99], "Al28": [3.11, 9.39, 5.75], "Al29": [7.22, 7.48, 3.51], "Al30": [3.38, 5.25, 9.05], "Al31": [4.31, 8.61, 8.99], "Al32": [5.32, 0.55, 1.58], "Al33": [9.28, 2.84, 5.79], "Al34": [1.35, 7.0, 5.89], "Al35": [0.6, 8.96, 0.97], "Al36": [8.89, 1.88, 8.99], "Al37": [0.77, 8.59, 8.83], "Al38": [8.07, 4.79, 7.88], "Al39": [5.87, 0.5, 9.29], "Al40": [1.98, 2.05, 5.36], "Al41": [5.67, 2.74, 3.42], "Al42": [5.21, 6.2, 7.2], "Al43": [8.29, 5.3, 4.63], "O44": [8.32, 8.74, 7.01], "O45": [2.55, 9.13, 3.89], "O46": [5.61, 7.96, 4.1], "O47": [4.9, 7.86, 0.37], "O48": [7.68, 9.16, 4.2], "O49": [2.32, 1.61, 3.64], "O50": [1.3, 4.11, 2.92], "O51": [4.42, 4.56, 7.69], "O52": [2.65, 3.84, 5.13], "O53": [8.09, 3.51, 9.12], "O54": [4.93, 5.49, 5.53], "O55": [3.56, 0.18, 1.6], "O56": [6.92, 5.65, 3.52], "O57": [7.93, 7.68, 9.81], "O58": [6.89, 6.04, 7.9], "O59": [4.64, 10.19, 5.4], "O60": [0.76, 0.08, 1.77], "O61": [8.58, 7.0, 4.72], "O62": [9.1, 1.82, 7.19], "O63": [3.36, 1.94, 6.51], "O64": [9.35, 4.43, 3.54], "O65": [6.83, 9.94, 0.89], "O66": [7.57, 0.63, 8.7], "O67": [8.4, 4.39, 6.17], "O68": [5.33, 2.82, 5.15], "O69": [6.1, 9.01, 8.99], "O70": [10.71, 7.76, 10.08], "O71": [4.14, 6.87, 8.51], "O72": [3.13, 7.54, 5.64], "O73": [3.75, 6.57, 2.88], "O74": [10.49, 2.8, 9.6], "O75": [10.85, 8.54, 5.49], "O76": [1.85, 2.16, 0.93], "O77": [9.48, 8.92, 1.32], "O78": [8.15, 2.31, 4.53], "O79": [1.4, 6.33, 4.22], "O80": [1.78, 4.55, 8.55], "O81": [2.77, 6.14, 10.64], "O82": [0.5, 5.4, 6.19], "O83": [0.35, 2.83, 5.37], "O84": [1.73, 7.82, 1.67], "O85": [5.88, 7.9, 6.69], "O86": [1.59, 0.27, 5.76], "O87": [7.36, 7.29, 1.71], "O88": [10.36, 6.49, 1.81], "O89": [0.6, 4.6, 0.35], "O90": [8.48, 0.91, 2.59], "O91": [5.16, 1.19, 7.84], "O92": [9.6, 5.42, 8.55], "O93": [9.32, 0.88, 0.03], "O94": [9.36, 10.47, 5.44], "O95": [4.26, 3.12, 2.33], "O96": [1.21, 7.22, 7.77], "O97": [6.96, 3.41, 2.33], "O98": [9.81, 3.02, 1.61], "O99": [6.74, 0.37, 5.86], "O100": [2.28, 1.61, 9.1], "O101": [5.49, 5.13, 0.93], "O102": [5.94, 1.0, 3.18], "O103": [5.6, 1.76, 0.26], "O104": [8.56, 5.19, 0.74], "O105": [3.3, 9.5, 7.62], "O106": [3.5, 3.78, 10.14], "O107": [4.25, 10.33, 9.73], "O108": [1.6, 9.6, 10.1], "O109": [10.49, 9.99, 7.86], "Hf110": [6.08, 9.12, 5.41]}}, "gap_in_hse06_ev": 5.55, "gap_in_r2scan_ev": 4.45, "levels": [{"charges": "+1/0", "above_valence_edge_in_hse06_ev": 5.43, "below_conduction_edge_in_hse06_ev": 0.13, "above_valence_edge_in_r2scan_ev": 4.53}, {"charges": "0/−1", "above_valence_edge_in_hse06_ev": 5.45, "below_conduction_edge_in_hse06_ev": 0.1, "above_valence_edge_in_r2scan_ev": 4.66}], "vertical_levels": [{"from_charge": "0", "to_charge": "+1", "above_valence_edge_in_hse06_ev": 3.47, "below_conduction_edge_in_hse06_ev": 2.08}, {"from_charge": "−1", "to_charge": "0", "above_valence_edge_in_hse06_ev": 3.65, "below_conduction_edge_in_hse06_ev": 1.9}], "u_by_charge_in_hse06_ev": {"0": 0.02}, "states_in_hse06": [{"charge": "+1", "unpaired_electrons": 0, "lowest_of_the_charges_tried_at_fermi_levels": "below 5.43 eV", "formation_energy_in_r2scan_ev": -2.63, "correction_included_in_hse06_ev": 0.57, "bonds_of_the_added_Hf": "O at 1.91, O at 1.98, O at 1.99, O at 2.10, O at 2.17, O at 2.27 Å", "unpaired_electrons_tried_in_either_method": [0], "starts": {"HSE06": 1, "r²SCAN": 7}, "largest_force_ev_per_angstrom": 0.028, "relaxed_positions_of_atoms_that_moved_over_0.15_angstrom": {"Al42": [5.17, 6.07, 7.3], "O44": [8.06, 8.78, 6.85], "O85": [5.71, 7.76, 6.86], "O99": [6.8, 0.57, 5.83], "O109": [10.33, 9.88, 7.83], "Hf110": [6.2, 9.09, 5.58]}}, {"charge": "0", "unpaired_electrons": 1, "carriers": "on or beside the defect", "lowest_of_the_charges_tried_at_fermi_levels": "above 5.43 eV and below 5.45 eV", "formation_energy_in_r2scan_ev": 1.9, "bonds_of_the_added_Hf": "O at 1.95, O at 2.02, O at 2.03, O at 2.18, O at 2.24, O at 2.50 Å", "atoms_with_most_spin": [{"atom": "Hf110", "spin": 0.41}, {"atom": "Al28", "spin": 0.12, "from_the_added_atom_angstrom": 2.9, "bonds": "O at 1.81, O at 1.88, O at 1.89, O at 1.91, O at 1.94 Å"}], "unpaired_electrons_tried_in_either_method": [1], "starts": {"HSE06": 1, "r²SCAN": 10}, "largest_force_ev_per_angstrom": 0.006, "relaxed_positions_of_atoms_that_moved_over_0.15_angstrom": {"Al17": [5.12, 1.43, 6.09], "O44": [8.08, 8.81, 6.88], "O46": [5.72, 7.82, 3.96], "O48": [7.76, 9.2, 4.06], "O59": [4.54, 10.47, 5.37], "O72": [2.95, 7.51, 5.61], "O79": [1.24, 6.33, 4.19], "O85": [5.77, 7.76, 6.88], "O99": [6.75, 0.6, 5.83]}}, {"charge": "−1", "unpaired_electrons": 0, "carriers": "on or beside the defect", "lowest_of_the_charges_tried_at_fermi_levels": "above 5.45 eV", "formation_energy_in_r2scan_ev": 6.56, "correction_included_in_hse06_ev": -0.1, "bonds_of_the_added_Hf": "O at 1.96, O at 2.02, O at 2.04, O at 2.26, O at 2.31, O at 2.77 Å", "other_minima": [{"uncorrected_energy_over_this_in_hse06_ev": 0.25, "unpaired_electrons": 2, "carriers": "some trapped elsewhere in the film"}], "unpaired_electrons_tried_in_either_method": [0, 2], "starts": {"HSE06": 2, "r²SCAN": 13}, "largest_force_ev_per_angstrom": 0.013, "relaxed_positions_of_atoms_that_moved_over_0.15_angstrom": {"Al5": [0.94, 4.51, 4.63], "Al9": [4.03, 4.04, 6.01], "Al14": [2.09, 7.45, 3.4], "Al17": [5.1, 1.46, 6.09], "Al25": [4.34, 7.06, 4.63], "Al28": [3.21, 9.26, 5.65], "Al29": [7.41, 7.43, 3.42], "Al34": [1.06, 6.93, 5.85], "O44": [8.17, 8.85, 6.96], "O46": [5.79, 7.79, 3.85], "O48": [7.79, 9.21, 4.06], "O54": [4.81, 5.64, 5.56], "O56": [7.17, 5.6, 3.46], "O59": [4.49, 10.57, 5.35], "O63": [3.32, 2.1, 6.57], "O64": [9.55, 4.45, 3.63], "O68": [5.28, 2.98, 5.12], "O72": [2.72, 7.42, 5.55], "O79": [1.03, 6.29, 4.15], "O82": [0.37, 5.3, 6.21], "O85": [5.86, 7.8, 6.85], "O96": [1.06, 7.17, 7.75], "O99": [6.72, 0.6, 5.83], "Hf110": [5.91, 9.1, 5.38]}}]}